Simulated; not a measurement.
{"formula": "ScTiSnN", "space_group": "P6_3mc", "property": "orbital make-up of the electronic states", "method": {"name": "r²SCAN, with Löwdin's projections of the states", "program": "our DFT code", "known_error": "In our tests on 61 crystals, our DFT code and VASP agreed within 0.05 eV on a centre and 1 point on a share nine times in ten, but another choice of orbitals often changes a share by 10 to 60% of itself, and typically moves a centre by 0.1 eV, or by 0.3 for an early metal's d and 0.7 for a metal's p."}, "notes": ["Our DFT code projects the states on free atoms' orbitals, made orthogonal by Löwdin's method, and our own script averages over energy, so counts and shares are approximate.", "A shell's centre is the mean energy of the middle 80% of its filled states, over all its element's atoms, and its marks are the means around their 10% and 90% points. Its count includes its share of the bonds, so a formally empty shell has one too.", "What a shell has below the lowest energy that is counted, as in the 2s bands of N, O and F, is left out, so its count can be short.", "Energies are from the Fermi level, and states are counted down to −12 eV, or −17 for Sn 5s. A shell may have gaps between its marks, so its centre is a mean and needn't be a level. Weight in a distant band can pull a mark far out, and the centre too.", "Densities of states are of both spins, and are converged to about 5%, except beside narrow peaks and in dips. Those at the Fermi level are averaged over about 0.1 eV, so beside a steep edge they take in its tail.", "The rest of the states lies in shells that aren't named, such as most elements' outer s, or in no orbital, as between the atoms. Most metals' empty p shells aren't projected on, so their neighbours' counts and shares take in part of that weight.", "The d shell of Sc is wide enough to take in part of the neighbours' states, so its weight in the filled states and at the Fermi level can be too high.", "These states are calculated without spin–orbit coupling, which would split Sn 5p."], "values": {"filled_shells": {"Sc 3d": {"electrons_per_atom": 1.8, "centre_eV": -2.89, "lower_mark_eV": -6.0, "upper_mark_eV": -0.4}, "Ti 3d": {"electrons_per_atom": 2.7, "centre_eV": -2.58, "lower_mark_eV": -5.7, "upper_mark_eV": -0.4}, "Sn 5s": {"electrons_per_atom": 1.5, "centre_eV": -7.85, "lower_mark_eV": -10.7, "upper_mark_eV": -3.5}, "Sn 5p": {"electrons_per_atom": 2.9, "centre_eV": -3.52, "lower_mark_eV": -8.1, "upper_mark_eV": -1.5}, "N 2p": {"electrons_per_atom": 4.2, "centre_eV": -5.09, "lower_mark_eV": -6.0, "upper_mark_eV": -4.2}}, "states_at_the_fermi_level_per_eV_per_atom": 0.46, "mean_states_per_eV_per_atom_in_ranges_from_the_fermi_level": {"−1.5 to 0 eV": 0.38, "−0.3 to 0 eV": 0.39, "0 to 0.3 eV": 0.56, "0 to 1.5 eV": 0.7}, "shares_at_the_fermi_level_percent": {"Ti 3d": 53, "Sc 3d": 26, "Sn 5p": 12, "N 2p": 3, "Sn 5s": 2, "the rest": 4}, "states_at_the_fermi_level_per_eV_per_atom_of_its_element": {"Sc 3d": 0.47, "Ti 3d": 0.96, "Sn 5s": 0.029, "Sn 5p": 0.23, "N 2p": 0.052}}, "structure": {"cell": {"a": 3.198, "c": 14.028}, "sites": [["Sc", "2b", "1/3", "2/3", 0], ["Ti", "2b", "1/3", "2/3", 0.3379], ["Sn", "2b", "1/3", "2/3", 0.6752], ["N", "2a", 0, 0, 0.4148]], "relaxed_in": "r²SCAN", "starting_structure": "a calculated one from the Open Quantum Materials Database"}, "ground_state": {"method": "r²SCAN", "program": "our DFT code", "energy_above_hull_meV_per_atom": 51, "magnetic_order": "none"}, "notes_on_the_results": {"notes": ["Within 1.5 eV of the Fermi level the density of states, per eV and atom and averaged over about 0.1 eV, is highest (1.10) at +1.15 eV. It stays above half of that from +0.93 to +1.38 eV. Within 1.5 eV of the Fermi level it is lowest (0.25) at −0.70 eV."]}, "run_times": {"this_property": ["Our DFT code, r²SCAN single point with density of states (8 atoms, 507 k-points, 2,880-point k-mesh for the density of states): 86 s on 4 vCPUs (Intel Xeon)."]}}